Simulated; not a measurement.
{"formula": "YB6", "space_group": "Pm-3m", "property": "relaxed structure and ground state", "method": {"name": "LDA", "program": "dft", "in_general": "The crystal is relaxed with density functional theory in a plane-wave PAW code, using LDA, the local density approximation, with spin. DFT starts from a learned potential's guess (PET-MAD or PET-OMat) where that lies near the starting structure, and from the starting structure too where the guess goes far. A few collinear magnetic orders are tried wherever a moment survives, and the relaxation keeps the starting symmetry unless such an order lowers it. All this is at 0 K, for perfectly ordered crystals, without zero-point energy, spin–orbit coupling, a Hubbard U or long-range dispersion forces.", "caveats": ["Its PAW files were made for PBE, and in tests two programs' LDA formation energies typically differed by 0.01 eV per atom, and by 0.02 in oxides."]}, "structure": {"cell": {"a": 4.041}, "sites": [["Y", "1a", 0, 0, 0], ["B", "6f", 0.199, 0.5, 0.5]], "relaxed_in": "LDA", "starting_structure": "a calculated one from the Materials Project", "before_relaxation": {"space_group": "Pm-3m", "cell": {"a": 4.09}, "sites": [["Y", "1a", 0, 0, 0], ["B", "6f", 0.1989, 0.5, 0.5]]}}, "values": {"volume_Å3_per_atom": 9.43, "density_g_per_cm3": 3.87, "formation_energy_eV_per_atom": -0.411, "band_gap_eV": 0.0, "magnetic_order": "none"}, "notes_on_the_results": {"notes": ["Relaxed YB₆: space group Pm-3m, 7 atoms in the primitive cell, 9.43 Å³ per atom, 3.87 g/cm³", "Neighbours: Y has 24 B at 2.97 Å. B has 5 B (1 at 1.61 and 4 at 1.72 Å) and 4 Y at 2.97 Å.", "Formation energy: −0.411 eV per atom, from hcp Y (space group P6_3/mmc) and α-rhombohedral B (space group R-3m).", "Magnetism: no moments survive from a start with parallel spins.", "Band gap (LDA): none, so it is a metal. The density of states at the Fermi level, averaged over about 0.1 eV, is 0.11 per eV per atom."]}, "run_times": {"this_calculation": ["LDA single point, 4 runs (7 atoms): from 1 s (1,372 k-points) to 2 s (500 k-points, spin-polarised, light settings) on 4 vCPUs (AMD EPYC), summing to 6 s.", "LDA relaxation (7 atoms, 9×9×9 k-mesh, 5 steps): 4 s on 4 vCPUs (AMD EPYC).", "LDA single point with band energies (7 atoms, 686 k-points, bands at 140 k-points): 3 s on 4 vCPUs (AMD EPYC).", "Together these used 52 vCPU-seconds."]}}